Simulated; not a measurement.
{"material": "amorphous HfSiO₄", "defect": "interstitial Cu", "method": "These results are calculated by density functional theory, in the hybrid HSE06 unless a key names another functional. The film is modelled by 6 periodic cells, with no surface, which were chosen from 8 for a low energy, a wide gap and few dangling bonds. First the learned potential PET-MAD-S 1.6 quenched them from the melt at about 70 K/ps, with springs to keep hot anions from pairing. r²SCAN then aged each by keeping whichever of over 100 local disturbances lowered it, and r²SCAN+rVV10 relaxed it to zero stress. Plain r²SCAN then relaxed its atoms once more. Each site is a random hollow of a cell. The film only relaxes about the defect, and isn't melted or annealed with it, so an impurity that was there during growth may be bonded otherwise. The search can move the defect by a bond or more, and to another place at each charge. Our plane-wave PAW DFT code relaxed each charge at fixed volume and spin, first in r²SCAN (500 eV) from distorted starts and from the neighbouring charges' structures, and then in HSE06 (450 eV) from the best of those, at Γ. Spin–orbit coupling and zero-point motion are left out. Charged cells have Kumagai and Oba's correction, and vertical levels that of Gake et al., both in our own code, with the film's dielectric constants from perturbation theory in r²SCAN, at Γ in one to three of its cells.", "known_error": "In our tests, mostly on vacancies, H and main-group guests in oxides and nitrides, a site's thermodynamic level in HSE06 moved by 0.05 eV in VASP at the same structures (root mean square), by 0.2 in a cell four times as large, and by 0.2 with 60% more starts, which moved a mean of six sites by 0.1. Most hardly moved, and a few by 1 eV or more. Those starts moved HSE06's vertical levels by 0.4 eV, and formation energies in both HSE06 and r²SCAN by 0.2, apart from two sites in Si₃N₄. Where we compared them, HSE06's gaps of such cells lay from about 1.5 eV under measured ones (SiO₂ and AlN) to about 1 over (Nb₂O₅), so whether a level near an edge is in a real film's gap isn't settled.", "check_against_measurements": "In HSE06, eleven vertical levels in amorphous oxides were 0.9 eV from measured absorption, photoemission and detrapping energies (root mean square), which misses our bar of 0.6, though an absorption also has the attraction that these leave out. The error in a change was 1.2 eV, against 2.1 for predicting none. HSE06's thermodynamic levels in two silicate glasses failed against redox potentials in melts: under 80% of pairs were in order, and changes were worse than predicting none. A melt compensates each charge and these cells don't, and the errors follow the defect's charge, by about 1 eV for each unit.", "definitions": "A level is the Fermi level at which two relaxed charges are equal in energy, whatever barrier lies between them. A vertical level keeps the atoms of its first charge, and has no attraction between electron and hole. Each method's edges are its own highest filled and lowest empty levels of the same cell with nothing added. They can be tail states, and they and the film's own traps can lie on the miscoordinated atoms that a fast quench leaves. U is the level at which a charge gains an electron less that at which it loses one. It is given only at sites where every carrier is on or beside the defect, and the spin on the Cu changes in both steps with no bond between anions made or broken, so its mean needn't be the difference of the mean levels. A carrier counts as spread if under about half of it lies in a sphere of 15 atoms' volume. So small a cell can't hold a shallow, hydrogen-like state. A state with no unpaired electron is spin-restricted. Each method has its own state of each charge, which is the lowest that it found, except that one with a spread carrier has to be 0.7 eV lower to count, and one with a carrier trapped elsewhere 0.5 eV. Charges that weren't tried can be lower, as the film itself can trap further carriers. A bond is any contact within 0.45 Å of the covalent radii's sum that no third atom bridges at over 80°. Formation energies have the Fermi level at the method's own valence edge, and exchange atoms with fcc Cu. They leave out what the glass itself gained, where undoing the defect shows a gain. If the Cu held all the change, its formal valence would be the charge. An atom's spin or share is that in its Voronoi cell.", "charges_tried": ["+3", "+2", "+1", "0", "−1"], "site": "1 of 6", "place_angstrom": [5.76, 6.05, 3.93], "the_host_cells_atoms_by_number_of_bonds_in_r2scan": {"Hf": {"5": 2, "6": 12, "7": 2, "8": 2}, "O": {"2": 36, "3": 31, "4": 5}, "Si": {"4": 17, "5": 1}}, "structure_before_relaxing_made_from_the_r2scan_host": {"lattice_angstrom": [[11.572, 0.355, 0.356], [0.357, 11.033, -0.283], [0.352, -0.285, 11.253]], "positions_angstrom": {"Hf1": [3.25, 3.2, 6.67], "Hf2": [8.77, 5.44, 6.01], "Hf3": [0.59, 6.2, 6.61], "Hf4": [2.67, 8.62, 6.15], "Hf5": [2.84, 6.57, 9.41], "Hf6": [0.67, 9.71, -0.12], "Hf7": [3.5, 2.41, 3.36], "Hf8": [0.32, 1.63, 1.77], "Hf9": [6.57, 3.13, 6.55], "Hf10": [3.47, 0.75, 0.31], "Hf11": [0.49, 3.52, 4.79], "Hf12": [5.27, 6.72, 6.67], "Hf13": [10.59, 7.65, 10.1], "Hf14": [1.68, 0.74, 9.2], "Hf15": [11.48, 4.37, 10.07], "Hf16": [1.31, 0.48, 5.88], "Hf17": [6.05, 4.79, 9.26], "Hf18": [9.54, 1.51, 6.75], "O19": [0.95, 11.45, 3.17], "O20": [2.25, 2.2, 5.0], "O21": [1.36, 9.3, 1.7], "O22": [9.23, 7.22, 6.86], "O23": [10.44, 0.63, 1.52], "O24": [2.72, 4.37, 1.02], "O25": [3.57, 7.61, -0.39], "O26": [12.03, 2.6, 9.55], "O27": [6.79, 7.86, 6.3], "O28": [2.51, 6.87, 7.48], "O29": [1.27, 7.74, 10.05], "O30": [8.77, 8.81, 4.76], "O31": [7.35, 1.3, 6.93], "O32": [4.82, 6.25, 8.56], "O33": [0.79, 5.78, 1.98], "O34": [4.19, 7.6, 5.08], "O35": [7.98, 6.93, 1.69], "O36": [8.7, 7.55, 10.51], "O37": [-0.24, 2.93, 3.08], "O38": [8.14, 6.01, 4.29], "O39": [10.87, 5.4, 5.78], "O40": [4.35, 8.7, 7.47], "O41": [11.38, 2.32, 6.17], "O42": [5.96, 10.83, 7.88], "O43": [2.33, 1.64, 7.45], "O44": [4.88, 3.63, 7.69], "O45": [1.59, -0.82, 7.57], "O46": [10.54, 9.04, 8.75], "O47": [7.94, 2.31, 10.97], "O48": [0.63, 8.27, 6.69], "O49": [7.37, 4.51, 2.29], "O50": [1.61, 0.21, 11.35], "O51": [9.88, 5.38, 2.55], "O52": [4.13, 5.16, 5.46], "O53": [1.75, 9.58, 4.54], "O54": [8.53, -0.8, 2.84], "O55": [9.13, 0.39, 5.13], "O56": [3.86, 10.68, 9.33], "O57": [8.26, 9.83, 7.06], "O58": [7.31, 3.33, 8.68], "O59": [2.26, 4.65, 9.83], "O60": [8.8, 3.46, 6.42], "O61": [4.78, 4.02, 10.45], "O62": [3.35, 6.24, 2.9], "O63": [3.01, 2.12, 10.37], "O64": [1.59, 4.37, 6.51], "O65": [11.44, 6.11, 8.83], "O66": [4.05, 9.95, 0.64], "O67": [9.31, 1.62, 8.73], "O68": [11.15, 5.99, 11.46], "O69": [11.04, 9.53, 3.81], "O70": [12.18, 10.65, 9.55], "O71": [4.76, 1.98, 5.74], "O72": [7.08, 1.96, 2.25], "O73": [11.33, 11.1, 6.94], "O74": [7.05, 5.64, 10.69], "O75": [2.15, 4.15, 3.54], "O76": [9.59, 4.01, 9.84], "O77": [5.38, 1.24, 0.36], "O78": [3.33, -0.32, 5.83], "O79": [6.33, 10.63, 5.29], "O80": [10.3, 9.41, 0.4], "O81": [6.86, 3.3, 4.59], "O82": [6.02, 8.14, 0.68], "O83": [4.99, 3.48, 2.77], "O84": [5.7, 8.91, 9.7], "O85": [4.37, 0.65, 3.6], "O86": [2.46, 1.77, 1.84], "O87": [7.9, 0.17, 0.53], "O88": [1.85, 6.72, 5.0], "O89": [11.48, 3.96, 0.87], "O90": [6.81, 5.27, 6.91], "Si91": [6.59, 3.31, 3.01], "Si92": [7.07, 10.86, 6.71], "Si93": [3.26, 3.67, 10.72], "Si94": [2.26, 5.2, 2.3], "Si95": [9.12, -0.37, 1.41], "Si96": [0.91, 9.81, 3.16], "Si97": [11.12, 5.43, 1.56], "Si98": [4.96, 9.76, 8.54], "Si99": [8.31, 8.41, 6.26], "Si100": [9.52, 10.05, 4.04], "Si101": [4.74, 8.7, -0.11], "Si102": [7.26, 7.19, 0.26], "Si103": [11.75, 9.94, 8.05], "Si104": [6.94, 1.49, 0.7], "Si105": [8.58, 2.77, 9.56], "Si106": [3.35, 6.29, 4.53], "Si107": [4.61, 0.39, 5.17], "Si108": [8.31, 5.74, 2.7], "Cu109": [5.76, 6.05, 3.93]}}, "gap_in_hse06_ev": 5.88, "gap_in_r2scan_ev": 4.72, "levels": [{"charges": "+3/+2", "above_valence_edge_in_hse06_ev": 0.22, "below_conduction_edge_in_hse06_ev": 5.66, "above_valence_edge_in_r2scan_ev": -0.48, "notes_on_hse06": ["Here a carrier lies mainly on the film's atoms beyond the defect's first neighbours at charge +3, in a trap that the film has anyway or that the defect made."]}, {"charges": "+2/+1", "above_valence_edge_in_hse06_ev": 1.55, "below_conduction_edge_in_hse06_ev": 4.33, "above_valence_edge_in_r2scan_ev": 0.75}, {"charges": "+1/0", "above_valence_edge_in_hse06_ev": 4.24, "below_conduction_edge_in_hse06_ev": 1.64, "above_valence_edge_in_r2scan_ev": 3.28}, {"charges": "0/−1", "above_valence_edge_in_hse06_ev": 4.06, "below_conduction_edge_in_hse06_ev": 1.82, "above_valence_edge_in_r2scan_ev": 3.12}, {"charges": "+1/−1", "above_valence_edge_in_hse06_ev": 4.15, "below_conduction_edge_in_hse06_ev": 1.73, "above_valence_edge_in_r2scan_ev": 3.2}], "vertical_levels": [{"from_charge": "+2", "to_charge": "+1", "above_valence_edge_in_hse06_ev": 3.46, "below_conduction_edge_in_hse06_ev": 2.41}, {"from_charge": "+1", "to_charge": "+2", "above_valence_edge_in_hse06_ev": -0.21, "below_conduction_edge_in_hse06_ev": 6.09, "notes_on_hse06": ["Here it lies within the valence band."]}, {"from_charge": "0", "to_charge": "+1", "above_valence_edge_in_hse06_ev": 2.66, "below_conduction_edge_in_hse06_ev": 3.22}, {"from_charge": "0", "to_charge": "−1", "above_valence_edge_in_hse06_ev": 5.48, "below_conduction_edge_in_hse06_ev": 0.4}, {"from_charge": "−1", "to_charge": "0", "above_valence_edge_in_hse06_ev": 2.72, "below_conduction_edge_in_hse06_ev": 3.16}], "u_by_charge_in_hse06_ev": {"+1": 2.69, "0": -0.17}, "states_in_hse06": [{"charge": "+3", "unpaired_electrons": 2, "carriers": "some trapped elsewhere in the film", "lowest_of_the_charges_tried_at_fermi_levels": "below 0.22 eV", "formation_energy_in_r2scan_ev": -0.81, "correction_included_in_hse06_ev": 1.95, "bonds_of_the_added_Cu": "O at 1.95, O at 1.95, O at 1.97, O at 2.23, O at 2.27 Å", "atoms_with_most_spin": [{"atom": "O46", "spin": 0.86, "from_the_added_atom_angstrom": 6.9, "bonds": "Si at 1.74, Hf at 2.20 Å"}, {"atom": "Cu109", "spin": 0.72}, {"atom": "O90", "spin": 0.13, "from_the_added_atom_angstrom": 2.0, "bonds": "Cu at 1.97, Hf at 2.21, Hf at 2.21, Hf at 2.23 Å"}], "unpaired_electrons_tried_in_either_method": [0, 2], "starts": {"HSE06": 3, "r²SCAN": 22}, "largest_force_ev_per_angstrom": 0.033, "relaxed_positions_of_atoms_that_moved_over_0.15_angstrom": {"Hf1": [3.27, 3.04, 6.76], "Hf2": [8.94, 5.47, 5.96], "Hf3": [0.78, 6.16, 6.65], "Hf12": [5.2, 6.89, 6.73], "Hf13": [10.68, 7.5, 10.23], "Hf17": [6.0, 4.73, 9.39], "O28": [2.69, 6.87, 7.45], "O33": [0.65, 5.66, 2.12], "O34": [4.19, 7.85, 5.02], "O35": [8.1, 6.99, 1.6], "O47": [7.78, 2.36, 10.71], "O48": [0.62, 8.23, 6.85], "O49": [6.98, 4.81, 2.42], "O51": [9.72, 5.08, 2.4], "O52": [4.47, 5.47, 5.1], "O58": [7.42, 3.6, 8.5], "O60": [8.79, 3.5, 6.26], "O61": [4.78, 3.85, 10.53], "O62": [3.24, 6.4, 2.78], "O64": [1.76, 4.37, 6.49], "O67": [9.33, 1.74, 8.6], "O72": [7.25, 2.16, 2.02], "O81": [6.74, 3.29, 4.46], "O83": [4.93, 3.36, 2.58], "O87": [7.97, 0.25, 0.43], "O90": [6.78, 5.36, 6.4], "Si91": [6.5, 3.29, 2.86], "Si97": [11.08, 5.28, 1.58], "Si104": [6.97, 1.53, 0.53], "Si105": [8.6, 2.88, 9.43], "Si106": [3.43, 6.54, 4.38], "Cu109": [6.32, 5.47, 4.49]}}, {"charge": "+2", "unpaired_electrons": 1, "carriers": "on or beside the defect", "lowest_of_the_charges_tried_at_fermi_levels": "above 0.22 eV and below 1.55 eV", "formation_energy_in_r2scan_ev": -1.29, "correction_included_in_hse06_ev": 1.02, "bonds_of_the_added_Cu": "O at 1.92, O at 1.96, O at 2.00, O at 2.00 Å", "atoms_with_most_spin": [{"atom": "Cu109", "spin": 0.68}], "other_minima": [{"uncorrected_energy_over_this_in_hse06_ev": 0.13, "unpaired_electrons": 1}, {"uncorrected_energy_over_this_in_hse06_ev": 0.17, "unpaired_electrons": 1}], "unpaired_electrons_tried_in_either_method": [1], "starts": {"HSE06": 3, "r²SCAN": 15}, "largest_force_ev_per_angstrom": 0.032, "relaxed_positions_of_atoms_that_moved_over_0.15_angstrom": {"Hf2": [8.85, 5.42, 5.87], "Hf4": [2.53, 8.67, 6.27], "Hf7": [3.53, 2.72, 3.13], "Hf9": [6.7, 3.11, 6.67], "Hf12": [5.16, 6.88, 6.71], "Hf16": [1.59, 0.54, 5.65], "Hf17": [5.95, 4.76, 9.41], "O20": [2.45, 2.36, 4.86], "O22": [9.08, 7.16, 6.8], "O24": [2.87, 4.28, 1.19], "O33": [0.89, 5.89, 1.8], "O34": [4.08, 7.8, 5.12], "O38": [8.03, 5.93, 4.18], "O41": [11.53, 2.27, 6.15], "O43": [2.46, 1.73, 7.43], "O45": [1.72, -0.58, 7.35], "O46": [10.29, 8.96, 8.85], "O47": [7.79, 2.27, 10.84], "O48": [0.61, 8.25, 6.93], "O49": [7.75, 4.31, 2.16], "O51": [10.03, 5.52, 2.65], "O52": [4.17, 5.38, 5.3], "O58": [7.4, 3.57, 8.65], "O59": [2.29, 4.69, 10.0], "O61": [4.78, 3.82, 10.56], "O62": [3.33, 6.47, 2.84], "O67": [9.37, 1.77, 8.71], "O70": [12.21, 10.52, 9.44], "O71": [4.97, 2.13, 5.81], "O72": [7.0, 1.87, 2.12], "O73": [11.07, 10.94, 7.04], "O74": [6.9, 5.61, 10.86], "O75": [2.19, 4.38, 3.58], "O76": [9.59, 4.04, 10.03], "O78": [3.48, -0.09, 5.47], "O79": [6.46, 10.8, 5.18], "O81": [7.07, 3.26, 4.51], "O83": [5.26, 3.85, 2.95], "O85": [4.64, 1.14, 3.48], "O90": [6.67, 5.27, 6.37], "Si91": [6.81, 3.23, 2.9], "Si94": [2.3, 5.35, 2.28], "Si103": [11.42, 9.84, 8.14], "Si104": [6.89, 1.4, 0.56], "Si106": [3.28, 6.54, 4.47], "Si107": [4.82, 0.64, 5.01], "Cu109": [5.86, 4.8, 4.6]}}, {"charge": "+1", "unpaired_electrons": 0, "carriers": "on or beside the defect", "lowest_of_the_charges_tried_at_fermi_levels": "above 1.55 eV and below 4.15 eV", "formation_energy_in_r2scan_ev": -0.54, "correction_included_in_hse06_ev": 0.42, "bonds_of_the_added_Cu": "O at 1.96, O at 2.02, O at 2.27 Å", "unpaired_electrons_tried_in_either_method": [0, 2], "starts": {"HSE06": 2, "r²SCAN": 14}, "largest_force_ev_per_angstrom": 0.017, "relaxed_positions_of_atoms_that_moved_over_0.15_angstrom": {"Hf3": [0.55, 6.12, 6.75], "Hf4": [2.52, 8.62, 6.29], "Hf5": [2.95, 6.46, 9.46], "Hf6": [1.11, 9.42, -0.19], "Hf7": [3.51, 2.68, 3.18], "Hf10": [3.52, 0.89, 0.23], "Hf12": [5.24, 6.91, 6.66], "Hf13": [10.54, 7.6, 10.31], "Hf16": [1.53, 0.51, 5.7], "Hf17": [6.02, 4.91, 9.16], "O19": [1.11, 11.42, 3.16], "O20": [2.39, 2.33, 4.92], "O23": [10.35, 0.84, 1.63], "O25": [3.18, 8.26, -0.57], "O26": [11.99, 2.52, 9.67], "O27": [6.79, 7.89, 6.14], "O29": [1.18, 7.41, 10.05], "O32": [4.97, 6.55, 8.6], "O34": [4.05, 7.76, 5.12], "O35": [7.58, 6.73, 1.84], "O36": [8.66, 7.57, 10.86], "O38": [7.88, 5.83, 4.33], "O44": [4.86, 3.81, 7.69], "O45": [1.7, -0.63, 7.38], "O46": [10.26, 8.94, 8.91], "O48": [0.58, 8.21, 6.95], "O49": [7.72, 4.18, 2.32], "O51": [9.88, 5.58, 2.73], "O52": [4.19, 5.33, 5.3], "O58": [7.15, 3.25, 8.77], "O59": [1.91, 4.67, 10.0], "O61": [4.3, 4.81, 10.23], "O62": [3.22, 6.45, 2.88], "O63": [3.17, 2.3, 10.37], "O65": [11.27, 6.04, 8.88], "O66": [4.19, 10.15, 0.72], "O68": [10.92, 5.88, 11.52], "O70": [12.33, 10.35, 9.48], "O71": [4.88, 2.02, 5.94], "O72": [7.03, 1.75, 2.24], "O73": [11.09, 10.93, 7.13], "O75": [2.13, 4.32, 3.57], "O77": [5.45, 1.26, 0.22], "O78": [3.42, -0.15, 5.53], "O79": [6.41, 10.72, 5.15], "O80": [10.59, 9.5, 0.42], "O82": [5.71, 7.94, 0.57], "O83": [5.17, 3.67, 2.74], "O84": [5.72, 9.08, 9.69], "O85": [4.58, 1.08, 3.55], "O89": [11.38, 3.94, 0.98], "O90": [6.85, 5.31, 7.05], "Si91": [6.7, 3.12, 3.0], "Si93": [3.11, 3.84, 10.76], "Si94": [2.19, 5.34, 2.3], "Si101": [4.66, 8.9, -0.16], "Si102": [7.09, 7.1, 0.34], "Si103": [11.42, 9.78, 8.19], "Si106": [3.25, 6.46, 4.52], "Si107": [4.75, 0.58, 5.07], "Cu109": [5.94, 5.27, 4.43]}}, {"charge": "0", "unpaired_electrons": 1, "carriers": "on or beside the defect", "formation_energy_in_r2scan_ev": 2.74, "bonds_of_the_added_Cu": "O at 2.10, O at 2.21, O at 2.29, Hf at 2.77 Å", "atoms_with_most_spin": [{"atom": "Cu109", "spin": 0.35}, {"atom": "Hf12", "spin": 0.26, "from_the_added_atom_angstrom": 2.8, "bonds": "O at 1.90, O at 2.01, O at 2.10, O at 2.21, O at 2.26, Cu at 2.77 Å"}], "unpaired_electrons_tried_in_either_method": [1], "starts": {"HSE06": 1, "r²SCAN": 18}, "largest_force_ev_per_angstrom": 0.023, "relaxed_positions_of_atoms_that_moved_over_0.15_angstrom": {"Hf2": [8.76, 5.47, 6.18], "Hf3": [0.45, 6.11, 6.75], "Hf4": [2.55, 8.51, 6.29], "Hf5": [2.93, 6.44, 9.47], "Hf6": [1.13, 9.41, -0.19], "Hf7": [3.5, 2.91, 3.23], "Hf10": [3.5, 0.91, 0.31], "Hf12": [5.49, 6.93, 6.78], "Hf13": [10.52, 7.61, 10.3], "Hf14": [1.68, 0.64, 9.09], "Hf15": [11.34, 4.27, 10.09], "Hf16": [1.55, 0.48, 5.72], "O19": [1.18, 11.38, 3.19], "O20": [2.29, 2.36, 4.91], "O21": [1.54, 9.2, 1.73], "O22": [9.45, 7.33, 6.76], "O23": [10.42, 0.83, 1.58], "O25": [3.16, 8.29, -0.58], "O26": [12.0, 2.48, 9.71], "O27": [6.99, 7.94, 6.21], "O28": [2.46, 6.73, 7.61], "O29": [1.15, 7.39, 10.08], "O30": [8.9, 8.81, 4.63], "O32": [4.95, 6.56, 8.68], "O33": [0.69, 6.02, 1.64], "O34": [4.06, 7.3, 5.28], "O35": [7.59, 6.77, 1.91], "O36": [8.64, 7.58, 10.88], "O37": [-0.44, 2.71, 3.21], "O38": [8.0, 5.86, 4.41], "O39": [10.8, 5.3, 5.87], "O41": [11.43, 2.19, 6.22], "O42": [6.04, 10.82, 7.72], "O44": [4.83, 3.99, 7.59], "O45": [1.79, -0.7, 7.37], "O46": [10.28, 8.98, 8.91], "O48": [0.6, 8.22, 6.95], "O49": [7.76, 4.22, 2.38], "O50": [1.73, 0.1, 11.28], "O51": [9.91, 5.64, 2.73], "O52": [3.71, 4.66, 4.89], "O53": [1.82, 9.44, 4.59], "O54": [8.66, -0.82, 2.74], "O56": [3.94, 10.83, 9.25], "O57": [8.37, 9.94, 6.89], "O58": [7.06, 3.19, 8.78], "O59": [1.86, 4.64, 9.96], "O61": [4.25, 4.77, 10.22], "O62": [3.09, 6.36, 2.92], "O63": [3.15, 2.28, 10.37], "O65": [11.19, 6.04, 8.89], "O66": [4.23, 10.16, 0.72], "O67": [9.16, 1.56, 8.71], "O68": [10.77, 5.82, 11.45], "O70": [12.38, 10.36, 9.47], "O71": [4.86, 2.02, 6.03], "O72": [7.06, 1.78, 2.22], "O73": [11.15, 10.95, 7.13], "O75": [1.7, 4.26, 3.34], "O76": [9.46, 3.96, 9.66], "O77": [5.45, 1.25, 0.22], "O78": [3.43, -0.12, 5.42], "O79": [6.39, 10.75, 5.09], "O80": [10.59, 9.49, 0.4], "O81": [6.75, 3.2, 4.57], "O82": [5.7, 7.94, 0.57], "O83": [5.18, 3.71, 2.56], "O84": [5.72, 9.06, 9.67], "O85": [4.58, 1.29, 3.58], "O87": [8.02, 0.12, 0.45], "O88": [1.69, 6.66, 5.13], "O89": [11.38, 3.97, 1.01], "O90": [7.03, 5.47, 7.38], "Si91": [6.67, 3.17, 2.95], "Si92": [7.11, 10.9, 6.54], "Si93": [3.06, 3.82, 10.74], "Si94": [2.03, 5.37, 2.21], "Si95": [9.29, -0.33, 1.35], "Si96": [1.06, 9.74, 3.16], "Si99": [8.51, 8.5, 6.15], "Si100": [9.65, 10.06, 3.93], "Si101": [4.66, 8.91, -0.17], "Si102": [7.09, 7.1, 0.39], "Si103": [11.46, 9.79, 8.19], "Si106": [3.13, 6.17, 4.55], "Si107": [4.75, 0.67, 5.05], "Cu109": [5.87, 5.1, 4.74]}}, {"charge": "−1", "unpaired_electrons": 0, "carriers": "on or beside the defect", "lowest_of_the_charges_tried_at_fermi_levels": "above 4.15 eV", "formation_energy_in_r2scan_ev": 5.86, "correction_included_in_hse06_ev": -0.11, "bonds_of_the_added_Cu": "O at 2.13, O at 2.23, Hf at 2.59, Hf at 2.64 Å", "other_minima": [{"uncorrected_energy_over_this_in_hse06_ev": 0.18, "unpaired_electrons": 0}], "unpaired_electrons_tried_in_either_method": [0], "starts": {"HSE06": 2, "r²SCAN": 16}, "largest_force_ev_per_angstrom": 0.037, "relaxed_positions_of_atoms_that_moved_over_0.15_angstrom": {"Hf2": [8.6, 5.51, 6.27], "Hf3": [0.34, 6.15, 6.69], "Hf4": [2.57, 8.47, 6.3], "Hf5": [2.91, 6.44, 9.46], "Hf6": [1.11, 9.41, -0.18], "Hf7": [3.48, 2.89, 3.28], "Hf10": [3.5, 0.91, 0.31], "Hf11": [0.34, 3.46, 4.82], "Hf12": [5.59, 6.88, 6.86], "Hf13": [10.51, 7.61, 10.26], "Hf14": [1.68, 0.63, 9.1], "Hf15": [11.34, 4.26, 10.04], "Hf16": [1.49, 0.47, 5.75], "Hf17": [6.04, 4.94, 9.3], "O19": [1.17, 11.37, 3.2], "O20": [2.24, 2.34, 4.93], "O21": [1.55, 9.2, 1.73], "O22": [9.57, 7.36, 6.7], "O23": [10.44, 0.82, 1.54], "O25": [3.14, 8.29, -0.57], "O26": [11.98, 2.46, 9.69], "O27": [7.08, 7.89, 6.19], "O28": [2.4, 6.76, 7.62], "O29": [1.13, 7.39, 10.09], "O30": [8.9, 8.85, 4.59], "O31": [7.38, 1.32, 6.76], "O32": [4.88, 6.55, 8.73], "O33": [0.71, 6.02, 1.61], "O34": [4.1, 7.2, 5.35], "O35": [7.67, 6.82, 1.91], "O36": [8.62, 7.54, 10.83], "O37": [-0.47, 2.69, 3.21], "O39": [10.71, 5.27, 5.88], "O42": [6.08, 10.8, 7.75], "O44": [4.8, 4.01, 7.6], "O45": [1.8, -0.74, 7.4], "O46": [10.29, 9.0, 8.89], "O48": [0.58, 8.24, 6.9], "O49": [7.69, 4.28, 2.4], "O50": [1.75, 0.08, 11.28], "O51": [9.94, 5.57, 2.66], "O52": [3.66, 4.58, 4.89], "O53": [1.8, 9.41, 4.6], "O54": [8.65, -0.77, 2.71], "O55": [9.28, 0.41, 5.04], "O56": [3.96, 10.84, 9.25], "O57": [8.39, 9.94, 6.86], "O58": [7.02, 3.2, 8.77], "O59": [1.85, 4.62, 9.93], "O60": [8.64, 3.52, 6.53], "O61": [4.23, 4.77, 10.24], "O62": [3.1, 6.31, 2.95], "O63": [3.13, 2.27, 10.37], "O64": [1.42, 4.35, 6.6], "O65": [11.17, 6.05, 8.86], "O66": [4.24, 10.16, 0.72], "O67": [9.12, 1.54, 8.7], "O68": [10.8, 5.81, 11.4], "O69": [11.15, 9.54, 3.69], "O70": [12.37, 10.36, 9.48], "O71": [4.79, 1.99, 6.05], "O72": [7.06, 1.8, 2.18], "O73": [11.18, 11.0, 7.12], "O74": [7.02, 5.46, 10.89], "O75": [1.65, 4.24, 3.33], "O76": [9.46, 3.96, 9.62], "O77": [5.46, 1.24, 0.18], "O78": [3.38, -0.15, 5.45], "O79": [6.34, 10.72, 5.12], "O80": [10.56, 9.49, 0.4], "O81": [6.7, 3.1, 4.53], "O82": [5.7, 7.94, 0.58], "O83": [5.13, 3.65, 2.52], "O85": [4.54, 1.25, 3.6], "O87": [8.03, 0.14, 0.41], "O88": [1.7, 6.64, 5.13], "O90": [7.17, 5.78, 7.8], "Si91": [6.63, 3.17, 2.93], "Si92": [7.12, 10.88, 6.54], "Si93": [3.03, 3.81, 10.74], "Si94": [2.03, 5.35, 2.22], "Si95": [9.29, -0.31, 1.32], "Si96": [1.07, 9.73, 3.17], "Si99": [8.57, 8.5, 6.11], "Si100": [9.65, 10.1, 3.9], "Si101": [4.65, 8.9, -0.17], "Si102": [7.1, 7.1, 0.41], "Si103": [11.48, 9.81, 8.17], "Si105": [8.43, 2.72, 9.51], "Si106": [3.14, 6.11, 4.59], "Si107": [4.7, 0.64, 5.07], "Cu109": [6.2, 5.12, 4.98]}}]}